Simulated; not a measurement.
{"series": "Capture at the levels of W_In in crystalline InGaZnO₄, with Ga and Zn ordered in rows", "what_changes": "the charge", "about": "These values are gathered from the members' own records, and the series may have further members that aren't given here. A pair of members is compared in the methods that have both. The methods disagree on it if two put it in opposite orders, each by more than any stated margin, and it's otherwise too close to tell if one is within that margin. Signs are counted likewise. A percentage is null where the mean size is within the margin. Agreement between methods doesn't show that they're right.", "quantities": [{"quantity": "the level above the valence band, in eV", "methods_and_checks": ["DFT, in supercells of 120 to 224 sites, with the screened hybrid HSE06, r²SCAN with 1/ε∞ of exact exchange (DD-r²SCAN), the middle-range hybrid HISS and plain r²SCAN. Each has its own band edges and its own curves, along the line between the two charges' minima. A small v is a vacancy. HSE06's levels passed their lab check, missing 55 measured ones, mostly in Si, Ge and GaN, by 0.13 eV on average (10% of the gap), while HISS's and r²SCAN's failed it. HSE06's differences within a host missed by 0.14 eV, nearly their own mean size, its only three in oxides were about 0.4 eV too shallow, and no gate oxide or silicon nitride was checked."], "members": [{"member": "(+3/+2)", "note": "It lies on site 2 of In's 2 kinds (6 O at a mean 2.19 Å in the crystal).", "HSE06": 2.06, "DD-r²SCAN": 2.49, "HISS": 2.42, "r²SCAN": 1.26}, {"member": "(+2/+1)", "note": "It lies on site 1 of In's 2 kinds (6 O at a mean 2.19 Å in the crystal).", "HSE06": 2.62, "DD-r²SCAN": 3.06, "HISS": 3.03, "r²SCAN": 1.79}], "agreement": {"margin": 0.03, "all methods": {"on_each_member's_sign": {"disagree": 0}, "on_each_pair's_order": {"disagree": 0}}, "DD-r²SCAN against HSE06": {"on_each_member's_sign": {"disagree": 0}, "on_each_pair's_order": {"disagree": 0}, "mean_difference": 0.435, "mean_absolute_difference_as_percent_of_the_mean_size": 18.6, "mean_absolute_difference_in_changes_between_members_as_percent_of_their_mean_size": 1.8}, "HISS against HSE06": {"on_each_member's_sign": {"disagree": 0}, "on_each_pair's_order": {"disagree": 0}, "mean_difference": 0.385, "mean_absolute_difference_as_percent_of_the_mean_size": 16.5, "mean_absolute_difference_in_changes_between_members_as_percent_of_their_mean_size": 8.9}, "r²SCAN against HSE06": {"on_each_member's_sign": {"disagree": 0}, "on_each_pair's_order": {"disagree": 0}, "mean_difference": -0.815, "mean_absolute_difference_as_percent_of_the_mean_size": 34.8, "mean_absolute_difference_in_changes_between_members_as_percent_of_their_mean_size": 5.4}}}, {"quantity": "the mean of the two charges' relaxation energies, in eV", "methods_and_checks": ["DFT, in supercells of 120 to 224 sites, with the screened hybrid HSE06, r²SCAN with 1/ε∞ of exact exchange (DD-r²SCAN), the middle-range hybrid HISS and plain r²SCAN. Each has its own band edges and its own curves, along the line between the two charges' minima. A small v is a vacancy. These missed their lab check: 20 in HSE06, mostly in GaN, were too large by 0.17 eV on average (53% of their mean), as an offset and not a factor, though changes within a host were good to 28%."], "members": [{"member": "(+3/+2)", "note": "It lies on site 2 of In's 2 kinds (6 O at a mean 2.19 Å in the crystal). r²SCAN's rests on an extended curve.", "HSE06": 1.13, "DD-r²SCAN": 1.21, "HISS": 1.26, "r²SCAN": 0.93}, {"member": "(+2/+1)", "note": "It lies on site 1 of In's 2 kinds (6 O at a mean 2.19 Å in the crystal). HSE06's and r²SCAN's rest on an extended curve.", "HSE06": 0.93, "DD-r²SCAN": 1.01, "HISS": 1.08, "r²SCAN": 0.78}], "agreement": {"margin": 0.03, "all methods": {"on_each_member's_sign": {"disagree": 0}, "on_each_pair's_order": {"disagree": 0}}, "DD-r²SCAN against HSE06": {"on_each_member's_sign": {"disagree": 0}, "on_each_pair's_order": {"disagree": 0}, "mean_difference": 0.08, "mean_absolute_difference_as_percent_of_the_mean_size": 7.8, "mean_absolute_difference_in_changes_between_members_as_percent_of_their_mean_size": 0.0}, "HISS against HSE06": {"on_each_member's_sign": {"disagree": 0}, "on_each_pair's_order": {"disagree": 0}, "mean_difference": 0.14, "mean_absolute_difference_as_percent_of_the_mean_size": 13.6, "mean_absolute_difference_in_changes_between_members_as_percent_of_their_mean_size": 10.0}, "r²SCAN against HSE06": {"on_each_member's_sign": {"disagree": 0}, "on_each_pair's_order": {"disagree": 0}, "mean_difference": -0.175, "mean_absolute_difference_as_percent_of_the_mean_size": 17.0, "mean_absolute_difference_in_changes_between_members_as_percent_of_their_mean_size": 25.0}}}, {"quantity": "the classical barrier to capturing an electron, in eV, where the level is in the gap and the curves give one under 2.5", "methods_and_checks": ["DFT, in supercells of 120 to 224 sites, with the screened hybrid HSE06, r²SCAN with 1/ε∞ of exact exchange (DD-r²SCAN), the middle-range hybrid HISS and plain r²SCAN. Each has its own band edges and its own curves, along the line between the two charges' minima. A small v is a vacancy. These missed their lab check: half of 16 in HSE06 were 0.12 to 2.3 eV where the measured activation energy is under 0.09, so a high one doesn't show that the real capture is slow."], "members": [{"member": "(+3/+2)", "note": "It lies on site 2 of In's 2 kinds (6 O at a mean 2.19 Å in the crystal). DD-r²SCAN's and r²SCAN's rest on an extended curve.", "HSE06": 0.02, "DD-r²SCAN": 0.04, "HISS": 0.03, "r²SCAN": 0.07}, {"member": "(+2/+1)", "note": "It lies on site 1 of In's 2 kinds (6 O at a mean 2.19 Å in the crystal). r²SCAN's rests on an extended curve.", "HSE06": 0.08, "DD-r²SCAN": 0.0, "HISS": 0.0}]}, {"quantity": "the classical barrier to capturing a hole, in eV, where the level is in the gap and the curves give one under 2.5", "methods_and_checks": ["DFT, in supercells of 120 to 224 sites, with the screened hybrid HSE06, r²SCAN with 1/ε∞ of exact exchange (DD-r²SCAN), the middle-range hybrid HISS and plain r²SCAN. Each has its own band edges and its own curves, along the line between the two charges' minima. A small v is a vacancy. These missed their lab check: half of 16 in HSE06 were 0.12 to 2.3 eV where the measured activation energy is under 0.09, so a high one doesn't show that the real capture is slow."], "members": [{"member": "(+3/+2)", "note": "It lies on site 2 of In's 2 kinds (6 O at a mean 2.19 Å in the crystal).", "r²SCAN": 0.05}, {"member": "(+2/+1)", "note": "It lies on site 1 of In's 2 kinds (6 O at a mean 2.19 Å in the crystal). DD-r²SCAN's and HISS's rest on an extended curve."}]}]}